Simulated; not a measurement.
{"material": "amorphous Si₆₆Ca₃₄ oxynitride with 52% N", "family": "silicate glasses and oxynitrides", "design": {"base": "Si", "second": "Ca", "second_percent": 34, "third": null, "third_percent": 0, "fourth": null, "fourth_percent": 0, "nitrogen": 52}, "nominal_atomic_percent": {"Ca": 14.67, "N": 29.56, "O": 27.29, "Si": 28.48}, "method": "One cell of this glass, which learned potentials quenched from the melt and DFT then relaxed. One cell's values scatter about the glass's. Springs kept the hot anions from pairing. So fast a quench leaves more disorder than a real glass has, and the composition may really crystallise or unmix. VASP then calculated the cells in r²SCAN+rVV10 at one k-point, without spin. A cell counts as relaxed if no force is over 0.15 eV/Å. A learned potential proposes how the ions follow a strain or a field, and directions in which it slides are pinned. That can leave one cell's modulus a fifth too high. The moduli are Voigt's averages, an upper bound. Neighbours are counted within 1.32 times the cation's usual distance to its three nearest anions, and their means are over the cations. The mean bond length averages each kind of bond's median. The formation energy is from the elements' crystals and molecules, whose runs had their own cutoff and k-meshes, with no correction. The electrons' responses are plain r²SCAN's. The spectrum is of independent electrons on a finer mesh, with the empty bands raised by HSE06's shift. Tauc's line is fitted where α is 30,000 to 200,000 per cm, and no gap is given where it ends well below the cells' lowest transitions. The index is at 633 nm, from ε∞ in a finite field, with that spectrum's dispersion.", "check_against_measurements": {"summary": "Against measurements on dense films and bulk glasses of oxides and oxynitrides, this method's mean error, and its root-mean-square error in a change, were: density 1% low and 5% (45 cases); Young's modulus 18% low and 21% (29 cases); index 1% high and 3% (34 cases); dielectric constant κ 3% low and 37% (76 cases); Tauc gap 13% low and 23% (31 cases, and 1 with no value). Over amorphous materials of all sorts, they were 1% high and 2% for 50 bond lengths, and 1% high and 13% for 53 coordination numbers. No formation energy or thermal conductivity was compared.", "properties": {"density": {"bar": "met", "least_change_taken_as_resolved": "12%"}, "Young's modulus": {"bar": "missed, with an error in a change of 21% (23% among films), against a bar of 11% and 64% for predicting no change", "least_change_taken_as_resolved": "26%"}, "refractive index": {"bar": "missed, with an error in a change of 4.1% among films, against a bar of 3.5% and 19% for predicting no change", "least_change_taken_as_resolved": "7%"}, "dielectric constant κ": {"bar": "missed, with an error in a change of 37% (45% among films), against a bar of 15% and 90% for predicting no change", "least_change_taken_as_resolved": "45%"}, "Tauc gap": {"bar": "missed, with an error in a change of 23%, against a bar of 9% and 39% for predicting no change", "least_change_taken_as_resolved": "26%"}, "mean bond length": {"bar": "missed, with an error in a change of 2.7% among films, against a bar of 2% and 22% for predicting no change", "least_change_taken_as_resolved": "4%"}, "mean coordination number": {"bar": "missed, with an error in a change of 13% (15% among films), against a bar of 10% and 69% for predicting no change", "least_change_taken_as_resolved": "17%"}}}, "atoms_in_the_cell": {"Ca": 14, "N": 30, "O": 27, "Si": 29}, "density_g_per_cm3": 2.923, "youngs_modulus_gpa": 113.045, "mean_coordination": 4.581, "mean_bond_length_angstrom": 2.02, "formation_energy_ev_per_atom": -2.122, "static_dielectric_constant": 9.881, "refractive_index": 1.853, "tauc_gap_ev": 5.05, "bulk_modulus_gpa": 84.673, "shear_modulus_gpa": 44.245, "electronic_dielectric_constant": 3.345, "hse06_gap_between_levels_at_gamma_ev": 4.174, "failures": [], "structure_from_the_learned_potential": {"cubic_cell_side_angstrom": 10.839, "positions_angstrom": {"Ca": [[7.362, 2.182, 4.701], [4.737, 10.109, 4.901], [10.453, 10.423, 0.671], [9.344, 3.621, 0.746], [6.12, 4.873, 0.818], [9.738, 8.385, 7.89], [3.072, 1.079, 10.679], [9.124, 7.354, 1.866], [3.012, 9.347, 8.662], [5.244, 8.646, 1.007], [10.762, 3.357, 6.066], [7.826, 6.195, 5.967], [1.962, 3.833, 2.061], [1.224, 6.773, 10.44]], "N": [[7.115, 4.73, 4.155], [6.249, 9.273, 6.362], [7.574, 7.234, 8.048], [0.188, 9.737, 5.676], [1.2, 4.26, 8.059], [4.719, 7.805, 7.882], [8.727, 10.609, 6.868], [3.219, 1.684, 2.512], [9.585, 0.445, 9.411], [0.717, 7.838, 4.355], [0.447, 1.35, 2.308], [6.803, 1.033, 8.912], [4.389, 3.3, 7.03], [7.254, 2.694, 0.383], [0.553, 1.043, 7.216], [9.839, 1.397, 4.85], [6.862, 9.236, 9.297], [3.173, 1.005, 8.129], [6.038, 6.943, 10.474], [8.491, 0.689, 2.21], [8.736, 8.261, 5.453], [2.046, 10.001, 3.586], [5.256, 5.802, 5.998], [9.165, 3.191, 3.011], [9.845, 5.827, 3.689], [4.547, 3.563, 4.247], [2.02, 5.69, 3.447], [4.799, 2.565, 9.811], [2.992, 5.955, 6.991], [3.349, 7.945, 5.02]], "O": [[3.228, 7.952, 2.289], [3.349, 7.342, 10.13], [4.735, 5.261, 8.842], [0.69, 8.281, 1.355], [7.408, 10.457, 4.381], [7.14, 3.817, 8.848], [9.616, 9.366, 3.176], [6.011, 1.873, 2.64], [2.188, 10.362, 1.262], [9.014, 4.628, 6.939], [0.765, 7.056, 8.167], [4.532, 10.245, 10.064], [2.624, 1.885, 5.555], [0.827, 4.482, 0.065], [1.197, 10.37, 9.565], [9.724, 3.765, 9.368], [4.791, 6.194, 3.388], [2.632, 10.113, 6.253], [5.257, 1.307, 5.456], [8.678, 2.222, 7.502], [6.409, 0.121, 0.648], [0.932, 2.118, 9.77], [7.245, 8.878, 2.215], [8.179, 5.317, 1.697], [4.318, 3.875, 1.622], [0.619, 5.565, 5.837], [8.926, 7.66, 10.453]], "Si": [[0.575, 3.723, 9.462], [4.696, 6.816, 9.386], [1.341, 5.759, 7.328], [1.768, 9.129, 5.063], [4.177, 2.27, 8.333], [9.844, 1.672, 3.172], [6.113, 10.617, 9.878], [8.586, 4.764, 3.235], [0.567, 6.141, 4.252], [4.079, 7.116, 6.354], [7.471, 7.618, 9.726], [2.222, 0.831, 6.766], [8.607, 3.722, 8.157], [7.767, 9.61, 5.8], [10.23, 0.333, 6.075], [7.087, 1.413, 1.439], [6.358, 8.44, 7.787], [8.096, 10.016, 2.947], [0.33, 0.761, 8.947], [4.537, 2.703, 2.697], [10.124, 8.699, 4.65], [3.264, 6.821, 3.577], [1.948, 0.626, 2.634], [4.194, 2.496, 5.513], [8.392, 0.754, 8.265], [5.486, 5.051, 4.404], [4.353, 4.961, 7.28], [1.919, 8.971, 2.162], [6.491, 2.552, 9.723]]}}, "structure_relaxed_by_dft": {"cubic_cell_side_angstrom": 10.816, "positions_angstrom": {"Ca": [[7.354, 2.194, 4.71], [4.75, 10.072, 4.827], [10.436, 10.389, 0.659], [9.375, 3.567, 0.763], [6.137, 4.871, 0.793], [9.707, 8.387, 7.898], [3.054, 1.057, 10.659], [9.127, 7.327, 1.834], [2.99, 9.313, 8.664], [5.216, 8.621, 1.059], [10.737, 3.352, 6.051], [7.817, 6.191, 5.945], [2.013, 3.845, 1.999], [1.182, 6.78, 10.421]], "N": [[7.104, 4.74, 4.14], [6.223, 9.229, 6.325], [7.555, 7.215, 8.027], [0.188, 9.698, 5.673], [1.18, 4.237, 8.018], [4.701, 7.796, 7.884], [8.697, 10.574, 6.856], [3.237, 1.681, 2.469], [9.543, 0.448, 9.399], [0.74, 7.822, 4.313], [0.451, 1.389, 2.299], [6.754, 1.029, 8.883], [4.394, 3.287, 7.025], [7.266, 2.688, 0.372], [0.545, 1.038, 7.208], [9.821, 1.381, 4.844], [6.873, 9.232, 9.26], [3.172, 0.998, 8.127], [6.033, 6.952, 10.461], [8.49, 0.685, 2.194], [8.717, 8.242, 5.418], [2.056, 10.004, 3.592], [5.253, 5.791, 5.994], [9.108, 3.169, 3.029], [9.837, 5.812, 3.664], [4.551, 3.554, 4.244], [2.035, 5.652, 3.449], [4.777, 2.56, 9.822], [2.986, 5.936, 6.973], [3.346, 7.934, 5.015]], "O": [[3.206, 7.943, 2.302], [3.326, 7.32, 10.138], [4.71, 5.252, 8.847], [0.673, 8.26, 1.352], [7.388, 10.434, 4.358], [7.102, 3.816, 8.821], [9.606, 9.342, 3.155], [6.022, 1.878, 2.644], [2.142, 10.346, 1.263], [8.983, 4.61, 6.904], [0.762, 7.052, 8.145], [4.514, 10.194, 10.071], [2.608, 1.891, 5.547], [0.813, 4.494, 0.055], [1.179, 10.348, 9.551], [9.685, 3.775, 9.351], [4.792, 6.198, 3.384], [2.63, 10.093, 6.253], [5.236, 1.283, 5.443], [8.65, 2.214, 7.485], [6.391, 0.125, 0.655], [0.906, 2.119, 9.761], [7.234, 8.844, 2.202], [8.189, 5.291, 1.669], [4.347, 3.892, 1.624], [0.605, 5.562, 5.822], [8.934, 7.668, 10.407]], "Si": [[0.559, 3.724, 9.432], [4.679, 6.81, 9.388], [1.34, 5.749, 7.308], [1.773, 9.114, 5.06], [4.178, 2.261, 8.334], [9.825, 1.668, 3.174], [6.09, 10.584, 9.865], [8.569, 4.754, 3.223], [0.579, 6.121, 4.232], [4.074, 7.107, 6.353], [7.461, 7.613, 9.701], [2.218, 0.832, 6.766], [8.572, 3.717, 8.136], [7.743, 9.579, 5.778], [10.205, 0.32, 6.071], [7.088, 1.416, 1.435], [6.337, 8.42, 7.763], [8.087, 9.994, 2.925], [0.309, 0.763, 8.933], [4.546, 2.704, 2.691], [10.114, 8.663, 4.629], [3.259, 6.804, 3.581], [1.946, 0.645, 2.63], [4.184, 2.488, 5.506], [8.349, 0.745, 8.25], [5.479, 5.048, 4.4], [4.349, 4.947, 7.277], [1.889, 8.957, 2.184], [6.468, 2.547, 9.707]]}}, "run_times": ["melt and quench on the learned potential PET-MAD-S 1.6 (with VASP's single points, to correct its pressure), 6 runs (100 to 102 atoms): 3,971 to 7,494 s each on 4 vCPUs (AMD EPYC, Intel Xeon).", "r²SCAN+rVV10 relaxation in VASP, 6 runs (100 to 102 atoms): 260 to 2,015 s each on 16 vCPUs (AMD EPYC, Intel Xeon).", "r²SCAN response to a field in VASP, 4 runs (100 to 102 atoms): 1,650 to 2,197 s each on 16 vCPUs (AMD EPYC).", "r²SCAN+rVV10 force constants in VASP, 4 runs (100 to 102 atoms): 516 to 923 s each on 16 vCPUs (AMD EPYC, Intel Xeon).", "r²SCAN+rVV10 elastic constants in VASP, 6 runs (100 to 102 atoms): 835 to 1,345 s each on 16 vCPUs (AMD EPYC, Intel Xeon).", "HSE06 levels in VASP, 4 runs (100 to 102 atoms): 132 to 231 s each on 16 vCPUs (AMD EPYC, Intel Xeon).", "r²SCAN optical spectrum in VASP, 4 runs (100 to 102 atoms): 551 to 714 s each on 16 vCPUs (AMD EPYC, Intel Xeon).", "r²SCAN response to a field in VASP (again, by damped steps, as the Born charges had missed their sum rule) (102 atoms): 3,005 s on 16 vCPUs (AMD EPYC)."]}